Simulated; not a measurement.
{"formula": "Li2Ca5F12", "space_group": "C2/m", "property": "Bader charges", "method": {"name": "r²SCAN, with Bader's analysis of the density", "program": "our DFT code", "known_error": "In our tests on over 100 crystals, our DFT code's and VASP's mean charges of an element differed by 0.01 e in the median, and by about 0.3 e at most, in perchlorates, where our DFT code's match a calculation with all the electrons."}, "notes": ["A Bader charge is not an oxidation state: in a salt it's usually smaller, and in an alloy it also counts how the atoms share the space.", "Our own script averages the atoms' charges, and gives any maximum of the density on a bond between two like atoms of a non-metal or metalloid to those atoms.", "The remaining notes are on the crystal's structure and ground state.", "The gap of a halide in r²SCAN is typically 25 to 35% too narrow, by our tests."], "structure": {"cell": {"a": 12.349, "b": 5.795, "c": 7.285, "beta": 107.12}, "sites": [["Li", "4g", 0, 0.2189, 0], ["Ca", "2c", 0, 0, 0.5], ["Ca", "4i", 0.3131, 0, 0.154], ["Ca", "4i", 0.3177, 0, 0.6587], ["F", "4i", 0.0029, 0, 0.8026], ["F", "4i", 0.4983, 0, 0.2005], ["F", "8j", 0.1559, 0.2496, 0.5734], ["F", "8j", 0.1701, 0.263, 0.0907]], "relaxed_in": "r²SCAN", "starting_structure": "a calculated one from the Alexandria database"}, "values": {"mean_charges_e": {"Li": 0.92, "Ca": 1.68, "F": -0.85}, "mean_basin_volumes_Å3": {"Li": 2.9, "Ca": 11.7, "F": 15.4}}, "ground_state": {"method": "r²SCAN", "program": "our DFT code", "energy_above_hull_meV_per_atom": 67, "magnetic_order": "none"}, "run_times": {"this_property": ["Our DFT code, r²SCAN single point with Bader charges (19 atoms, 180 k-points): 14 s on 16 vCPUs (Intel Xeon)."]}}